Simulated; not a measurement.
{"formula": "K3Na3CdBr8", "space_group": "R-3m", "property": "relaxed structure and formation energy", "method": {"name": "r²SCAN+rVV10", "program": "dft"}, "notes": ["A learned potential took the relaxation's first steps, and DFT finished it. No distortion of lower symmetry was looked for, except any that an order of spins or orbitals brings, so the crystal may be unstable against one.", "The hull is built from a list of measured and predicted phases of these elements, in the same method. Most of those were relaxed by a learned potential and then loosely by DFT, which in a few left the potential's cell as it was.", "A label such as Br1 counts that element's sites, in the structure's order.", "The formation energy is relative to bcc K, bcc Na, hcp Cd and solid Br₂.", "Our list of phases has no other structure of this formula, so none was compared.", "The gap of a halide in r²SCAN+rVV10 is typically 25 to 35% too narrow, by our tests."], "values": {"formation_energy_eV_per_atom": -1.708, "energy_above_hull_meV_per_atom": 22, "cohesive_energy_eV_per_atom": 3.0, "band_gap_eV": 3.93, "gap_is_direct": false, "least_direct_gap_eV": 3.96, "density_g_per_cm3": 3.32, "volume_Å3_per_atom": 31.28, "magnetic_order": "none", "dimensions_of_bonding": 3, "is_polar": false, "nearest_neighbours_Å": {"Cd–Br": 2.81, "Na–Br": 2.97, "K–Br": 3.22}, "neighbours": {"K": "6 Br (2 at 3.22 and 4 at 3.23 Å) [KBr₆ octahedron, angles 78 to 102°]", "Na": "6 Br (2 at 2.97 and 4 at 2.98 Å) [NaBr₆ octahedron, angles 82 to 98°]", "Cd": "6 Br at 2.81 Å [CdBr₆ octahedron]", "Br1": "3 Na at 2.97 Å and 3 K at 3.22 Å", "Br2": "1 Cd at 2.81 Å, 2 Na at 2.98 Å and 2 K at 3.23 Å"}, "lowest_mixture_of_other_formulas": [{"formula": "K4CdBr6", "space_group": "R-3c", "share_of_atoms": 0.489, "formation_energy_eV_per_atom": -1.738, "structure_is_by_analogy": true}, {"formula": "NaBr", "space_group": "Fm-3m", "share_of_atoms": 0.4, "formation_energy_eV_per_atom": -1.8, "structure_is_from": "the Materials Project"}, {"formula": "KCdBr3", "space_group": "Pnma", "share_of_atoms": 0.111, "formation_energy_eV_per_atom": -1.446, "structure_is_by_analogy": true}], "energy_above_that_mixture_meV_per_atom": 22}, "structure": {"cell": {"a": 8.537, "c": 22.303}, "sites": [["K", "9d", 0.5, 0, 0.5], ["Na", "9e", 0.5, 0, 0], ["Cd", "3a", 0, 0, 0], ["Br", "6c", 0, 0, 0.2593], ["Br", "18h", 0.158, 0.842, 0.0702]], "relaxed_in": "r²SCAN+rVV10", "before_relaxation": {"source": "a calculated one from the Alexandria database", "space_group": "R-3m", "cell": {"a": 8.751, "c": 22.757}, "sites": [["K", "9d", 0.5, 0, 0.5], ["Na", "9e", 0.5, 0, 0], ["Cd", "3a", 0, 0, 0], ["Br", "6c", 0, 0, 0.2589], ["Br", "18h", 0.156, 0.844, 0.0696]]}}, "notes_on_the_results": {"notes": ["Through its 6 Br, Na shares edges with 4 Na and 2 Cd. Through its 6 Br, Cd shares edges with 6 Na. That count leaves out K.", "No moments survive from a start with parallel spins.", "The band gap is indirect, from the zone-boundary point k = (0, 0.5, 1) to Γ. The least direct gap lies at Γ. Here k is in the reciprocal axes of the conventional cell."], "on_the_method": {"known_error": "On compounds with a large volume per atom in our tests, it missed measured formation enthalpies by 0.06 eV per atom and volumes by 1.7% on average. Its competing phases and elements may have used any of our builds. Put on one zero, their energies agreed within 0.13 meV per atom in nine of ten, but about one magnetic run in fifty ended in another state."}}, "run_times": {"relaxation_and_ground_state": ["The learned potential PET-MAD, first guess at the structure, which DFT may not use (15 atoms): 13 s on 4 vCPUs (AMD EPYC).", "r²SCAN+rVV10 single point, 2 runs (15 atoms): 13 s (108 k-points) and 30 s (25 k-points, spin-polarised) on 4 vCPUs.", "r²SCAN+rVV10 relaxation (15 atoms, 25 k-points, 5 steps): 8 s on 16 vCPUs (AMD EPYC).", "r²SCAN+rVV10 single point with band energies, 2 runs (15 atoms, 25 k-points): 7 s (bands at 19 k-points) and 8 s (bands at 35 k-points) on 16 vCPUs (AMD EPYC).", "Together these used 9.9 vCPU-minutes."]}}